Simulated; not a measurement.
{"formula": "TmP5", "space_group": "P2_1/m", "property": "Seebeck coefficient against doping and temperature", "of": {"carriers": "holes"}, "method": {"name": "Boltzmann equation at a constant relaxation time, on HSE06's bands without spin–orbit coupling, as our own script fitted them to its levels and r²SCAN's", "program": "Our DFT code and BoltzTraP2 26.3.1", "known_error": "In our tests on 16 doped crystals with gaps under 1 eV in r²SCAN, it missed 66 measured coefficients by 20 μV/K in the median, and nine in ten by under 70. Those tests were with spin–orbit coupling."}, "notes": ["BoltzTraP2 interpolated the bands from 299 k-points that symmetry leaves distinct, and misses further points near the edges by about 1 meV.", "Each mass is that of one parabolic band with as many holes and the same conductivity or Seebeck coefficient. Those are of the holes alone, and count the undoped crystal's own among them.", "The values without an axis are for grains of all orientations side by side. In so low a symmetry the axes are the conductivity's principal ones, which are found anew at each doping and temperature.", "While one sign of carrier conducts, the coefficient depends on how the relaxation time changes with energy, and not on its length. The second set of values has scattering in proportion to the density of states, which in doped crystals missed measurements by more, nearly always falling short, and sometimes had the wrong sign.", "Doping only moves the Fermi level in the static crystal's bands, which is crude at 10²¹ per cm³. Phonon drag and polarons are left out, and whether the crystal can be so doped or so heated isn't calculated.", "The remaining notes are on the crystal's structure and ground state.", "Tm is calculated as trivalent, with its 4f electrons held in the core, so their moment and levels are left out. Its PAW file is pslibrary's, regenerated with an added f projector that was set by agreement with VASP.", "Tm's empty 4f level may really lie below the conduction band, and narrow the gap."], "caution": "Some of these results are doubtful; see the notes after them.", "values": {"net_doping_per_cm3": [1e+18, 1e+19, 1e+20, 1e+21], "seebeck_coefficient_microvolt_per_K": {"300 K": [440, 248, 93, 50], "600 K": [540, 353, 179, 89], "900 K": [44, 409, 251, 122]}, "seebeck_coefficient_with_scattering_by_density_of_states_microvolt_per_K": {"300 K": [381, 192, 46, 3], "600 K": [461, 276, 96, -1], "900 K": [-139, 295, 147, 16]}, "seebeck_coefficient_by_axis_microvolt_per_K": {"best conducting": {"300 K": [441, 248, 97, 54], "600 K": [547, 361, 188, 95], "900 K": [12, 417, 261, 126]}, "second": {"300 K": [441, 249, 94, 48], "600 K": [547, 355, 181, 84], "900 K": [242, 421, 250, 115]}, "third": {"300 K": [435, 242, 83, 38], "600 K": [513, 332, 152, 84], "900 K": [-148, 358, 225, 128]}}, "conductivity_over_relaxation_time_1e18_per_ohm_m_s": {"300 K": [0.041, 0.41, 3.6, 20], "600 K": [0.035, 0.34, 3.1, 19], "900 K": [0.082, 0.28, 2.5, 18]}, "conductivity_over_relaxation_time_by_axis_1e18_per_ohm_m_s": {"best conducting": {"300 K": [0.049, 0.49, 4.3, 29], "600 K": [0.043, 0.42, 3.9, 27], "900 K": [0.11, 0.36, 3.3, 25]}, "second": {"300 K": [0.049, 0.48, 4.3, 26], "600 K": [0.042, 0.41, 3.7, 24], "900 K": [0.076, 0.34, 3.1, 21]}, "third": {"300 K": [0.025, 0.25, 2.1, 6.2], "600 K": [0.02, 0.19, 1.6, 6.8], "900 K": [0.061, 0.14, 1.2, 6.8]}}, "undoped_seebeck_coefficient_microvolt_per_K": {"600 K": -198, "900 K": -188}, "undoped_seebeck_coefficient_with_scattering_by_density_of_states_microvolt_per_K": {"600 K": -314, "900 K": -302}, "undoped_seebeck_coefficient_by_axis_microvolt_per_K": {"best conducting": {"600 K": -268, "900 K": -225}, "second": {"600 K": -366, "900 K": -309}, "third": {"600 K": 114, "900 K": 12}}, "undoped_conductivity_over_relaxation_time_1e18_per_ohm_m_s": {"600 K": 0.0052, "900 K": 0.088}, "undoped_conductivity_over_relaxation_time_by_axis_1e18_per_ohm_m_s": {"best conducting": {"600 K": 0.007, "900 K": 0.12}, "second": {"600 K": 0.0046, "900 K": 0.074}, "third": {"600 K": 0.004, "900 K": 0.069}}, "undoped_carriers_of_each_sign_per_cm3": {"600 K": 5.4e+16, "900 K": 1e+18}, "fermi_level_below_the_valence_band_top_eV": {"300 K": [-0.07, 0.0, 0.1, 0.31], "600 K": [-0.2, -0.08, 0.07, 0.29], "900 K": [-0.33, -0.18, 0.01, 0.26]}, "conductivity_mass_in_electron_masses": {"300 K": [0.69, 0.7, 0.79, 1.4], "600 K": [0.82, 0.83, 0.92, 1.5], "900 K": [1.0, 1.0, 1.1, 1.6]}, "seebeck_mass_in_electron_masses": {"300 K": [0.66, 0.67, 0.71, 1.7], "600 K": [0.77, 0.78, 0.86, 1.6], "900 K": [0.98, 0.98, 1.1, 1.5]}, "highest_power_factor_over_relaxation_time_1e10_W_per_m_K2_s": {"300 K": 5.0, "600 K": 15, "900 K": 26}, "doping_at_that_power_factor_per_cm3": {"300 K": 1e+21, "600 K": 1e+21, "900 K": 1e+21}, "seebeck_coefficient_at_that_power_factor_microvolt_per_K": {"300 K": 50, "600 K": 89, "900 K": 122}, "with_a_coefficient_of_at_least_100_microvolt_per_K": {"highest_power_factor_over_relaxation_time_1e10_W_per_m_K2_s": {"300 K": 3.3, "600 K": 15}, "doping_at_that_power_factor_per_cm3": {"300 K": 5e+19, "600 K": 7e+20}, "seebeck_coefficient_at_that_power_factor_microvolt_per_K": {"300 K": 136, "600 K": 100}}, "gap_of_these_bands_eV": 0.69}, "structure": {"cell": {"a": 4.926, "b": 9.335, "c": 5.314, "beta": 102.45}, "sites": [["Tm", "2e", 0.0014, 0.25, 0.3474], ["P", "2e", 0.275, 0.25, 0.8916], ["P", "4f", 0.285, 0.5286, 0.4041], ["P", "4f", 0.3841, 0.5929, 0.0437]], "relaxed_in": "r²SCAN", "starting_structure": "a calculated one from the Materials Project"}, "ground_state": {"method": "r²SCAN", "program": "our DFT code", "energy_above_hull_meV_per_atom": 0, "magnetic_order_without_4f_moments": "none"}, "notes_on_the_results": {"notes": ["The bands are r²SCAN's, corrected by a fit to HSE06's own levels at 64 k-points. Near the edges the fit misses a point that is left out of it by about 3 meV, on average.", "The bands have a gap of 0.69 eV, against a gap of 0.33 eV in r²SCAN. The 4f electrons of Tm are held in the core. That leaves out their moments, which would scatter the carriers, and their levels, which may lie in the gap and trap them.", "Within 0.3 eV of their top, the valence bands have maxima at the zone-boundary point k = (0.5, 0, 0) (one valley). Here k is in the reciprocal axes of the conventional cell. Valleys with a barrier of under 15 meV between them count as one.", "These bands leave out spin–orbit coupling, which our DFT code can't give with the PAW files that we made to hold 4f in the core. It would change the coefficient wherever it splits or moves a band's edge. In VASP's r²SCAN, the bands have a gap of 0.33 eV with it, and a gap of 0.33 eV without.", "The undoped crystal's own electrons and holes change the coefficient by 10 μV/K or more up to 10¹⁹ per cm³ at 900 K, and the second set's often at heavier doping and lower temperature too. Those values hang on the gap, and on giving electrons and holes the same relaxation time.", "The undoped values hang on the gap, and the coefficient above all on the assumption that electrons and holes have the same relaxation time. At 600 K they hold only for a perfect crystal, since a real one's defects can outnumber so few carriers. At 300 K the gap is too wide for the sums to give them.", "The highest power factor is sought among the dopings of 10¹⁷ to 10²¹ per cm³ that give the coefficient the carriers' own sign, and leave the Fermi level within 0.5 eV of the gap. At 300, 600 and 900 K it is still rising at one of those limits. At 300 and 600 K its coefficient is under 100 μV/K in size, so the carriers' own conduction of heat would leave a poor thermoelectric.", "The remaining notes are on the crystal's structure and ground state.", "In r²SCAN, a gap as narrow as this crystal's is often half the real one, or less."]}, "run_times": {"this_property": ["Our DFT code, r²SCAN single point with band energies, 3 runs (12 atoms, 90 k-points): from 4 s (bands at 58 k-points) to 15 s (bands at 163 k-points) on 16 vCPUs, summing to 28 s.", "Our DFT code, r²SCAN single point with band energies, 2 runs (12 atoms, 90 k-points): 17 s (bands at 16 k-points) and 19 s (bands at 10 k-points) on 4 vCPUs (Intel Xeon).", "Gaussian-process model of a hybrid's correction to the bands, 3 runs: 1 to 2 s each on 4 vCPUs (AMD EPYC), summing to 5 s.", "Our DFT code, HSE06 single point with band energies, 2 runs (12 atoms, 32 k-points, light settings): 3.2 min (bands at 28 k-points) and 3.9 min (bands at 20 k-points) on 16 vCPUs (Intel Xeon).", "BoltzTraP2, band interpolation and Boltzmann transport (12 atoms, 7 bands, 299 irreducible k-points): 4 s on 4 vCPUs (AMD EPYC).", "BoltzTraP2, band interpolation and search for valleys (12 atoms, 7 bands, 299 irreducible k-points): 4 s on 4 vCPUs (AMD EPYC).", "Together these used 2.1 vCPU-hours."]}}